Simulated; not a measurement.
{"formula": "CsLuS2", "space_group": "R-3m", "property": "Seebeck coefficient against doping and temperature", "of": {"carriers": "holes"}, "method": {"name": "Boltzmann equation at a constant relaxation time, on r²SCAN's bands with spin–orbit coupling and without rVV10", "program": "The DFT code and BoltzTraP2 26.3.1", "known_error": "In our only tests with gaps over 1 eV in r²SCAN, on three oxides and TiCoSb, whose gaps reach 2.2 eV, it fell short of all 14 measured coefficients, typically by a third."}, "notes": ["BoltzTraP2 interpolated the bands from 199 k-points that symmetry leaves distinct, and misses further points near the edges by about 3 meV.", "Each mass is that of one parabolic band with as many holes and the same conductivity or Seebeck coefficient.", "The values without an axis are for grains of all orientations side by side.", "While one sign of carrier conducts, the coefficient depends on how the relaxation time changes with energy, and not on its length. The second set of values has scattering in proportion to the density of states, which in doped crystals missed measurements by more, nearly always falling short, and sometimes had the wrong sign.", "Doping only moves the Fermi level in the static crystal's bands, which is crude at 10²¹ per cm³. Phonon drag and polarons are left out, and whether the crystal can be so doped or so heated isn't calculated.", "The remaining notes are on the crystal's structure and ground state.", "The gap in r²SCAN+rVV10 is typically 20 to 30% too narrow, by our tests."], "caution": "Some of these results are doubtful; see the notes after them.", "values": {"net_doping_per_cm3": [1e+18, 1e+19, 1e+20, 1e+21], "seebeck_coefficient_microvolt_per_K": {"300 K": [522, 329, 164, 60], "600 K": [652, 454, 266, 120], "900 K": [728, 530, 336, 169]}, "seebeck_coefficient_with_scattering_by_density_of_states_microvolt_per_K": {"300 K": [423, 232, 83, 11], "600 K": [548, 352, 169, 45], "900 K": [624, 427, 236, 86]}, "seebeck_coefficient_by_axis_microvolt_per_K": {"a": {"300 K": [524, 330, 165, 55], "600 K": [649, 451, 262, 114], "900 K": [722, 525, 331, 163]}, "c": {"300 K": [503, 310, 151, 124], "600 K": [691, 495, 315, 185], "900 K": [785, 587, 394, 213]}}, "conductivity_over_relaxation_time_1e18_per_ohm_m_s": {"300 K": [0.03, 0.29, 2.6, 19], "600 K": [0.023, 0.23, 2.2, 18], "900 K": [0.019, 0.19, 1.9, 16]}, "conductivity_over_relaxation_time_by_axis_1e18_per_ohm_m_s": {"a": {"300 K": [0.042, 0.41, 3.7, 27], "600 K": [0.033, 0.32, 3.1, 24], "900 K": [0.027, 0.27, 2.6, 22]}, "c": {"300 K": [0.0059, 0.057, 0.46, 4.2], "600 K": [0.0047, 0.047, 0.46, 5.2], "900 K": [0.0051, 0.051, 0.51, 5.6]}}, "fermi_level_below_the_valence_band_top_eV": {"300 K": [-0.08, -0.02, 0.05, 0.2], "600 K": [-0.25, -0.13, 0.0, 0.18], "900 K": [-0.44, -0.26, -0.08, 0.14]}, "conductivity_mass_in_electron_masses": {"300 K": [0.95, 0.96, 1.1, 1.5], "600 K": [1.2, 1.2, 1.3, 1.6], "900 K": [1.4, 1.5, 1.5, 1.7]}, "seebeck_mass_in_electron_masses": {"300 K": [1.2, 1.3, 1.5, 2.1], "600 K": [1.7, 1.7, 1.8, 2.3], "900 K": [2.0, 2.1, 2.1, 2.4]}, "highest_power_factor_over_relaxation_time_1e10_W_per_m_K2_s": {"300 K": 7.9, "600 K": 26, "900 K": 47}, "doping_at_that_power_factor_per_cm3": {"300 K": 3e+20, "600 K": 1e+21, "900 K": 1e+21}, "seebeck_coefficient_at_that_power_factor_microvolt_per_K": {"300 K": 114, "600 K": 120, "900 K": 169}, "gap_of_these_bands_eV": 2.33}, "structure": {"cell": {"a": 3.97, "c": 23.994}, "sites": [["Cs", "3a", 0, 0, 0], ["Lu", "3b", 0, 0, 0.5], ["S", "6c", 0, 0, 0.2267]], "relaxed_in": "r²SCAN+rVV10", "starting_structure": "a calculated one from the Materials Project"}, "ground_state": {"method": "r²SCAN+rVV10", "program": "dft", "energy_above_hull_meV_per_atom": 0, "magnetic_order": "none"}, "notes_on_the_results": {"notes": ["The bands have a gap of 2.33 eV, against a gap of 2.38 eV without spin–orbit coupling.", "Within 0.3 eV of their top, the valence bands have maxima at Γ (one valley), at Γ (one valley, 0.07 eV lower) and at Γ (one valley, 0.20 eV lower).", "The highest power factor is sought among the dopings of 10¹⁷ to 10²¹ per cm³ that give the coefficient the carriers' own sign, and leave the Fermi level within 0.5 eV of the gap. At 600 and 900 K it is still rising at one of those limits."]}, "run_times": {"this_property": ["r²SCAN single point, 2 runs (4 atoms): 7 s (100 k-points) and 7 s (432 k-points) on 4 vCPUs (AMD EPYC).", "r²SCAN single point with band energies, 2 runs (4 atoms, 100 k-points): 5 s (bands at 13 k-points) and 7 s (bands at 60 k-points) on 4 vCPUs (AMD EPYC).", "r²SCAN+SOC single point with band energies, 2 runs (4 atoms, 100 k-points): 11 s (bands at 66 k-points) and 23 s (bands at 49 k-points) on 4 vCPUs (Intel Xeon).", "r²SCAN+SOC single point with band energies (4 atoms, 100 k-points, bands at 124 k-points): 12 s on 16 vCPUs (AMD EPYC).", "BoltzTraP2, band interpolation and Boltzmann transport (4 atoms, 5 bands, 199 irreducible k-points): 5 s on 4 vCPUs (AMD EPYC).", "BoltzTraP2, band interpolation and search for valleys (4 atoms, 5 bands, 199 irreducible k-points): 3 s on 4 vCPUs (AMD EPYC).", "Together these used 7.7 vCPU-minutes."]}}